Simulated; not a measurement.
{"formula": "Mn5NiPd6", "space_group": "Immm", "property": "magnetic ground state among collinear orders", "method": {"name": "r²SCAN", "program": "dft", "known_error": "On metals of V to Ni other than oxides and halides in our tests, it told rightly whether a magnet has a net moment or is an antiferromagnet in 82 of 96, made strong magnets' net moments 14% too large on average, and gave moments to 13 of 22 that have no magnetic order. Its competing phases and elements may have used any of our builds. Put on one zero, their energies agreed within 0.13 meV per atom in nine of ten, but about one magnetic run in fifty ended in another state."}, "notes": ["The moments are spins alone, and a site's is that within a sphere whose radius is about 0.4 of its atom's shortest bond.", "A label such as Mn1 counts that element's sites, in the structure's order.", "Plain r²SCAN's moments in the antiferromagnetic metals that we tested were about right where the measured ones are large, but 1 to 2 μB too high where those are about 2 μB or less. Plain r²SCAN also gives moments, small or large, to many metals that have no magnetic order.", "r²SCAN's large moments on Mn made several metals' volumes over 5% too large in our tests."], "caution": "Some of these results are doubtful; see the notes after them.", "structure": {"cell": {"a": 3.975, "b": 7.269, "c": 11.972}, "sites": [["Mn", "2a", 0, 0, 0], ["Mn", "4i", 0, 0, 0.3394], ["Mn", "4j", 0.5, 0, 0.1675], ["Ni", "2d", 0.5, 0, 0.5], ["Pd", "4h", 0, 0.2505, 0.5], ["Pd", "8l", 0, 0.2498, 0.1663]], "relaxed_in": "r²SCAN", "starting_structure": "a calculated one from the Alexandria database"}, "values": {"magnetic_order": "antiferromagnetic", "kind_of_order_is_decided_in_this_method": true, "net_moment_μB_per_formula_unit": 0.0, "site_moments_μB": {"Mn1": [4.09, -4.09], "Mn2": [4.08, -4.08], "Mn3": [4.11, -4.11], "Ni": [0.85, -0.85], "Pd1": [0.1, -0.1], "Pd2": [0.05, -0.05]}, "list_of_orders": [{"order": "the ground state's order (spins opposed in all of the Mn1–Mn3 pairs at 2.82 Å, all of the Mn2–Mn3 pairs at 2.86 Å and none at 3.64 Å)", "energy_meV_per_magnetic_atom": -150}, {"order": "spins opposed in all of the Mn1–Mn3 pairs at 2.82 Å, none of the Mn2–Mn3 pairs at 2.86 Å and none at 3.64 Å", "energy_meV_per_magnetic_atom": -81}, {"order": "spins opposed in all of the Mn1–Mn3 pairs at 2.82 Å, all of the Mn2–Mn3 pairs at 2.86 Å and all at 3.64 Å", "energy_meV_per_magnetic_atom": -70}, {"order": "parallel spins", "energy_meV_per_magnetic_atom": 0}]}, "ground_state": {"method": "r²SCAN", "program": "dft", "energy_above_hull_meV_per_atom": 31}, "notes_on_the_results": {"notes": ["By their coarse meshes of k-points, the list's energies can be several meV off.", "Spins are parallel out to 2.77 Å, and opposed in all of the Mn1–Mn3 pairs at 2.82 Å and in all of the Mn2–Mn3 pairs at 2.86 Å.", "This is the lowest state found from 34 collinear starts. The list's distances and energies, per Mn or Ni atom, are from rougher runs with fewer k-points, on one structure close to the final one. With the two compared states relaxed and with the full k-points, this state lies 117 meV per Mn or Ni atom below parallel spins. The list leaves out further states, from −70 up."]}}